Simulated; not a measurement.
{"formula": "Zn2Co3O8", "space_group": "P-1", "property": "effective masses", "method": {"name": "r²SCAN+U without spin–orbit coupling or phonons, as the bare bands' conductivity masses, averaged over each edge's carriers at 300 K", "program": "The DFT code and BoltzTraP2 26.3.1"}, "notes": ["A carrier's mass is the harmonic mean over directions.", "The distance to the next band is the least at one k-point, among the states within 0.1 eV of the edge.", "The moments are held in their order, which a real crystal may have lost at 300 K. Another order, even of nearly the same energy, can halve or double a heavy mass.", "These masses can depend strongly on the U, and with the same U two codes differed by a quarter in one of our tests. Real carriers in such a crystal may hop as small polarons, which are left out.", "The remaining notes are on the crystal's structure and ground state.", "In our tests on oxides, the gap in r²SCAN with a U missed measured ones by 0.5 eV on average, and was about as often too wide as too narrow.", "r²SCAN+U can choose the wrong magnetic order, or give one to a crystal that really has none.", "With a U, an order of the d orbitals can distort a crystal far more than it really does."], "caution": "Some of these results are doubtful; see the notes after them.", "values": {"electron_mass_mₑ": 9.1, "electron_masses_by_direction_mₑ": {"at 16° from [10−1]": 4.7, "at 16° from the normal to the ac plane": 14, "at 8° from [101]": 21}, "electron_density_of_states_mass_mₑ": 13, "effective_density_of_conduction_states_at_300_K_per_cm3": 1.2e+21, "distance_to_the_next_conduction_band_of_its_spin_eV": 0.11, "hole_mass_mₑ": 3.1, "hole_masses_by_direction_mₑ": {"at 12° from c": 1.7, "at 12° from the normal to the ac plane": 3.7, "at 14° from a": 7.4}, "hole_density_of_states_mass_mₑ": 5.1, "effective_density_of_valence_states_at_300_K_per_cm3": 2.9e+20, "distance_to_the_next_valence_band_of_its_spin_eV": 0.08}, "structure": {"cell": {"a": 4.837, "b": 5.535, "c": 5.595, "alpha": 60.89, "beta": 89.37, "gamma": 78}, "sites": [["Zn", "2i", 0.1163, 0.5798, 0.705], ["Co", "1a", 0, 0, 0], ["Co", "2i", 0.4946, 0.999, 0.2539], ["O", "2i", 0.1271, 0.2226, 0.6646], ["O", "2i", 0.1298, 0.2249, 0.1171], ["O", "2i", 0.3814, 0.797, 0.0938], ["O", "2i", 0.4095, 0.7898, 0.5938]], "relaxed_in": "r²SCAN+U (U = 2.3 eV on Co)", "starting_structure": "a calculated one from the Materials Project"}, "ground_state": {"method": "r²SCAN+U", "program": "dft", "energy_above_hull_meV_per_atom": 148, "magnetic_order": "antiferromagnetic"}, "notes_on_the_results": {"notes": ["The gap of these bands, 1.07 eV, is well under HSE06's, 2.15, but HSE06 can overstate the gaps of such compounds, so either may be the nearer.", "The magnetic cell is twice as large as the crystal's primitive cell. That folds the bands, so the next band can be the same one, brought from another wavevector.", "The remaining notes are on the crystal's structure and ground state.", "The crystal's relaxation began in space group C2/m with 13 atoms in the primitive cell, and didn't keep that symmetry.", "Another structure of this formula, one from the Materials Project in space group P6_3mc, lies 35 meV per atom below the crystal."], "on_the_method": {"known_error": "We have no test on magnets or on bands as narrow as its electrons' and holes', whose masses depend strongly on the functional and the U, and whose real carriers often hop as small polarons."}}, "run_times": {"this_property": ["r²SCAN+U single point with band energies, 6 runs (26 atoms, 168 k-points, spin-polarised): from 25 s (bands at 2 k-points) to 1.7 min (bands at 320 k-points) on 16 vCPUs (AMD EPYC), summing to 6.8 min.", "BoltzTraP2, band interpolation and Boltzmann transport (26 atoms, 14 bands, 642 irreducible k-points): 12 s on 4 vCPUs (Intel Xeon).", "Together these used 1.8 vCPU-hours."]}}